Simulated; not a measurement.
{"formula": "Cu2O3", "space_group": "Ia-3", "property": "altermagnetism and spin splitting", "method": {"name": "r²SCAN", "program": "The DFT code and BoltzTraP2 26.3.1", "known_error": "Its classing of a given order agreed with a second analysis for all 137 antiferromagnets in our tests, and r²SCAN overstated the largest splitting by 40% in the one metal that we set against photoemission (Yang et al., arXiv:2405.12575)."}, "notes": ["These values belong to the calculated collinear order, which may well not be the real one, and another order would have others.", "The remaining notes are on the crystal's structure and ground state.", "Without a U, r²SCAN can turn an insulating oxide or halide with moments into a metal.", "r²SCAN can give a metal moments that are too large, or that the real one lacks, and can choose the wrong order."], "caution": "The crystal's structure or ground state is in some doubt; see the notes after the results.", "structure": {"cell": {"a": 9.205}, "sites": [["Cu", "8a", 0, 0, 0], ["Cu", "24d", 0.2848, 0, 0.25], ["O", "48e", 0.0842, 0.127, 0.6487]], "relaxed_in": "r²SCAN", "starting_structure": "a calculated one from the Alexandria database"}, "values": {"is_altermagnet": true, "largest_spin_moment_within_a_sphere_μB": 0.71, "wave_type": "d", "mean_splitting_in_the_top_1_eV_of_filled_states_eV": 0.03, "mean_splitting_in_the_bottom_1_eV_of_empty_states_eV": 0.032, "largest_splitting_in_those_filled_states_eV": 0.244, "largest_spin_polarisation_of_a_current_percent": null, "is_clearly_below_other_sorts_of_order": false, "best_other_order_less_best_altermagnet_meV_per_magnetic_atom": 0.0}, "ground_state": {"method": "r²SCAN", "program": "dft", "energy_above_hull_meV_per_atom": 92, "magnetic_order": "antiferromagnetic"}, "notes_on_the_results": {"notes": ["In the calculated order, spins are opposed in 2/3 of the Cu1–Cu1 pairs at 4.60 Å and in 2/3 at 6.51 Å. An element's sites are numbered as they come in the structure. The real crystal's pattern can be another.", "It is an altermagnet, of d-wave type. No translation or inversion takes one spin's atoms to the other's, but a twofold rotation does. So the two spins' bands are split, with a sign that changes across two surfaces through Γ. Of the orders that were searched, the best that isn't an altermagnet lies within 4 meV per magnetic atom of it, which is too close to rank. That compares the best order of each sort on the structure and k-points of the search's rougher runs, and so leaves out what each gains by relaxing. An order that alternates from cell to cell is no altermagnet. For each of the 4 distinct ways to double the cell, the one that is most like this order was also run, with no atom moved from this order's own relaxed structure. The lowest of those, which alternates across the (110) planes, lies within 4 meV per magnetic atom of it, which is too close to rank. The energy that is given for the best other order counts the lowest of the doubled cells too.", "The splittings leave out spin–orbit coupling, and are between each band and the same band of the other spin at its k-point. A mean splitting is over a mesh of 251 k-points that is skewed to keep off the planes where symmetry allows no splitting. The largest splitting found in the top 1 eV of the filled states is 0.24 eV, between −1.24 and −0.99 eV from the Fermi level, at N. Bands are paired in order of energy, which understates a splitting where they cross. By BoltzTraP2, at 300 K and with one relaxation time for both spins, a current is polarised by 4% at most, which is less than the k-mesh resolves.", "The remaining notes are on the crystal's structure and ground state.", "Another structure of this formula, one from the Materials Project in space group Fdd2, lies 19 meV per atom below the crystal.", "In its magnetic order, a distortion shifts atoms by up to 0.01 Å, which is averaged out in the structure that is given."]}, "run_times": {"this_property": ["r²SCAN single point with band energies (40 atoms, 256 k-points, bands at 125 k-points, spin-polarised): 2.4 min on 16 vCPUs (AMD EPYC).", "BoltzTraP2, band interpolation and Boltzmann transport for one spin (40 atoms, 16 bands, 143 irreducible k-points): 2 s on 16 vCPUs (AMD EPYC).", "r²SCAN single point, 5 runs (spin-polarised): from 44 s (40 atoms, 128 k-points) to 3.8 min (80 atoms, 64 k-points) on 16 vCPUs, summing to 13 min.", "Together these used 4.2 vCPU-hours."]}}